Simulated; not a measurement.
{"film": "Ni", "face": "Ni(111)", "precursor": "Ni(iPr-dad)2", "co_reactants": ["O2", "H2"], "abbreviations": {"iPr-dad": "1,4-diisopropyl-1,4-diazabutadiene, C8H16N2"}, "about": "A calculated cycle of thermal atomic layer deposition (ALD), in growth on one face of the film itself, so it says nothing of nucleation on another material. Its values are calculated, and use a measurement only where they say so. The precursor and the process may never have been tried, and volatility wasn't calculated. * marks an adsorbed species, (g) a gas and (s) a solid. Formulas show which atoms are joined, and no multiple bonds.", "caveat": "In rev-vdW-DF2's tests of this slab with Cl, CO and an adatom, a finer k-mesh than the energies' moved an energy of adsorption by up to 0.01 eV (0.8%), a wider cell (where the site was the same) by 0.007 eV (0.4%), and more held layers by 0.01 eV (0.6%), where the percentages are of those energies' mean size. r²SCAN+rVV10 makes the clean slab a stronger magnet than rev-vdW-DF2 does (0.81 μB an atom against 0.65), and can stand apart on it: counted from CH₄ and H₂, it puts a C atom 0.48 eV higher, against at most 0.13 on the pure metals without spin.", "series": ["Thermal ALD on Ni(111) with O2 and then H2, in which the metal's precursor changes", "Thermal ALD on Ni(111) from Ni(iPr-dad)2, in which the co-reactant changes", "Thermal ALD from Ni(iPr-dad)2 and O2 and then H2, in which the film or its face changes"], "conditions": "Ni(iPr-dad)2 at 10 Pa for 2 s, then O2 at 100 Pa for 10 s, then H2 at 100 Pa for 10 s, each followed by 5 s in vacuum.", "method": {"slab": "The slab was cut from the crystal at rev-vdW-DF2's lattice (a = 3.497 Å), and is 6.1 Å thick, with its lowest 50% of atoms held. It's a magnet in rev-vdW-DF2, with up to 0.7 μB on an atom, and the learned potentials that proposed its structures take no spin.", "dft": "Plane-wave PAW DFT in our DFT code. Each adsorbed fragment and each step was calculated alone on a slab about 11 to 14 Å wide. Learned potentials proposed poses and paths, and rev-vdW-DF2 gave the structures and the adsorbates' harmonic vibrations. r²SCAN+rVV10, optB88-vdW and RPBE are single points on those. optB88-vdW is close kin to rev-vdW-DF2, so their agreement shows little. RPBE has no dispersion, and can leave a molecule unbound on those structures, which acts as a false barrier to its landing, so its kinetics means little for bulky precursors.", "network": "The steps were listed by rule: the loss of each ligand, the scissions of small fragments, chosen transfers of H and of ligands, and the ways to volatile products. A step outside that list may be faster. A metal complex or silane that any of our cycles doses is taken only in the pose in which it lands, even where a step makes it on the face. Some have a form that is lower by 0.2 to about 2 eV, so such a step can be far too slow. A larger ligand breaks down only by the one or two routes that a rough search with the learned potential PET-MAD found easiest, and takes H in one order. That choice matters: for one Ru precursor, adding other cycles' carbon fragments cut the growth 7 to 600 times, and the precursor's own deposition thousands of times.", "rates": "Harmonic transition-state theory, on the adsorbates' own modes less a saddle's lowest, with those under 50 cm⁻¹ raised to that, and ideal gases with their full entropy. There's no tunnelling, and equivalent paths count once. Diffusion and a molecule's landing in its adsorbed state are assumed to have no barrier. An atom joins or leaves a solid, with no barrier, as a bare adatom. On a flat face a lone one usually lies well above the solid, so the last ligand may leave more easily at a real step or island. A metal atom can also do so with one of the face's O, as at a kink, and in a further run with one halogen. Either can give etching, which may or may not be real. Where DFT's layers of a compound film's own elements, or of Al or Zn, gather into islands, atoms also pass straight between those and the solids, which can speed etching as well as growth, though a step's values are a lone adatom's. Other atoms first have to leave theirs.", "simulation": "Our own mean-field rate equations, with 15 sites a nm² and nothing fitted to measurements, ran from the clean face for up to 100 cycles. Residues can go on building up for thousands, so even a growth that isn't marked as still changing may later fall, or stop. By-products never return, one with a metal, Si or B but no C or H leaves no faster than its vapour pressure in that functional allows (where it isn't also a reactant, and the calculated solids and 100 Pa of O2 can make it up; RPBE's is often many powers of ten above the others', and can give false etching), and the face keeps its structure. In a cycle, residues stay on top and block the face, and a solid that their chemical potentials favour is only noted. The precursor was also run by itself, on the steps that all its cycles on this face share, and once more with its metal's carbides, nitrides, oxides and phosphides free to grow and one atomic layer of the film within reach. Any carbon of its own can also become graphite, with no barrier, in a third such run, and in no other. In those three its own O, and its N except on a nitride, are crowded as its other fragments are. No other solid has a surface of its own, so the model can miss the growth of an oxide that ends a real window. The cycles ended sooner only where they repeated exactly, or were very slow to integrate. Any others are marked as still changing if their deposit varied by over 5% plus 0.005 atoms a nm² in the last 30, unless they swing. A swing's mean can depend on the time steps. Bare foreign adatoms that are under 1e-20 a site name no solid, unless the face also holds islands of them, or bare carbon chains.", "crowding": "A fragment's binding weakens as in DFT's layers of it, or of one with the same two or more atoms other than H, and steeply beyond the densest, which a small cell can make too sharp for a large ligand. Any other, and NH3, is raised by the layer's spreading pressure times its van der Waals footprint, and if it's volatile by at most its binding. Any attraction in DFT's layers is left out, unless single atoms gather into islands. A gas with a calculated vapour pressure counts as volatile above 1e-4 Pa, a sharp switch that can itself start or stop the growth. Only this cycle's own layers lend their curves, so another cycle on this face may crowd the same fragment differently. A molecule that may lie on top of the layer takes almost no room, so one that evaporates slowly can pile up past a layer. A metal complex's saddle is raised as its reactants are, and any other by the mean of its two sides. There are no hydrogen bonds between unlike species, so NH3 and H2O are hindered too much. In 5678 of our rev-vdW-DF2 calculations of a fragment or a saddle in a layer of another, made after this rule was chosen, the mean rise was 0.52 eV, and 0.80 eV by this rule, whose mean error was 0.50 eV (77% of the rises' mean size). 40% of those layers were of O, CO, Cl or F, and 75% on pure metals. A full layer can jam, since a step's products need their whole size in it, which can give a false lack of growth. Growth can be very sensitive to those sizes: making one residue 7% smaller cut one cycle's a hundredfold, and giving fragments that differ only in H their own sizes, in place of one, moved some onsets by over 200 K, in several functionals alike. The model also assumes that H crowds only H, that bare metal atoms crowd only each other, that a co-reactant's own O, N, halogen, Si, B, Al or Zn species crowd only each other (but for O beside a halide or oxide precursor), and that all the rest crowd each other. In DFT's layers those groups do crowd each other. The assumption stands in for a real layer's defects and for reactions on top of it, so the groups' amounts can add up to more than a real face holds. One further run has a single group. Where a layer was calculated in two cells, and its lone fragment binds more strongly in the wider one than in the narrower, that gain is left out, as is any smaller repulsion."}, "checks_against_measurements": ["This model missed our pass mark against published processes (70% of each outcome right, and temperatures within 50 K, better than guessing their median and 75% in order). So did an earlier version, whose cases guided its changes. It ran at its own doses, on flat faces, and is fitted to no case, but wasn't built blind to any. Growth counted, self-limited or not, at any temperature that the paper tried, unless one foreign solid stayed favoured. The figures are rev-vdW-DF2's. Its new cases are too few for a pass. Of 6 processes that grew the metal, it grew it in 3, but all of those are just old cases with one more dose. In 6 that grew an oxide or a nitride, it grew no metal, but nothing else either. For 7 precursors, its temperatures of decomposition were a mean 219 K from the published ones (42% of the absolute temperature; +162 K with its sign), or 120 K (23%; +40 K) if their carbon can become graphite, against 85 K for guessing their median. Many of the published ones are only upper bounds, and one is disputed. On the old cases, which are no test of the changes, it grew the metal in 19 of the 24 that did (RPBE in 4, and rev-vdW-DF2 in 2 if every adsorbate crowds every other), and wrongly in 3 of the 11 that didn't. It was off by 78 K (16%; +58 K) in 18 lowest reported temperatures of growth, against 47 K for guessing, and by 267 K (50%; +255 K) in 8 of decomposition, or 126 K (24%; +37 K) with graphite, against 86 K. Temperatures outside 50 to 650 °C count as those ends, and without graphite 9 of the 15 precursors didn't decompose below 650 °C. Most of the processes that grew the metal burn the ligands of Ru, Rh or Ir, and none confirms the model's growth from a chloride, or of a silicide or an aluminide.", "The model also missed our pass mark on published processes for Co, Cu, Ni, Pt, W and four nitrides, with no silicide or aluminide among them. They were listed beforehand, but the model was then changed after runs on closely related cycles, and a few weren't calculated. In rev-vdW-DF2 it grew the metal in 13 of 15 that did (7 if every adsorbate crowds every other, and 4 in RPBE), though two of those were only a Cu precursor's own decomposition. The count stayed at 13 until more of nitrogen's steps were added, which made it 14, but that came after these results had been seen, so the gain is no test. It grew the metal in just 2 of 12 more that had been set aside as poorer tests. It grew a conducting nitride in 2 of 10 that did, and only from 450 °C. Of 28 that gave an oxide, another nitride or nothing, it wrongly grew the conductor in 11 (4 with that crowding), and nothing in 14. With O₂ or O₃ as the only co-reactant, all 12 processes of Co, Cu, Ni and W really gave oxides, but it gave the metal in 7. It was off by a mean 122 K (23% of the absolute temperature; +89 K with its sign) in 11 lowest reported temperatures of growth, most of all on the nitrides, against 79 K for guessing their median. In 11 temperatures of decomposition, many only bounds and none on Cu or Ni, it was off by 264 K (51%; +264 K), or 135 K (26%; +84 K) with graphite, against 66 K. Those figures count as 650 °C the 2 that didn't grow below that, and the 7 that didn't decompose (1 with graphite).", "Against the tabulated enthalpies of 26 whole reactions of 12 precursors (halides, carbonyls and RuO₄), for each molecule of precursor, the mean absolute error was 1.57 eV (47% of the mean size) in rev-vdW-DF2, 1.59 (47%) in r²SCAN+rVV10, 1.94 (57%) in optB88-vdW and 1.76 (52%) in RPBE. Every one was too far uphill in every method, so the methods' spread doesn't show this error. VASP repeated three of them in all but RPBE, and was a further 0.05 to 0.36 eV uphill (2% to 13% of the error). In rev-vdW-DF2, 93 differences between them of over 0.3 eV (5.1 on average) were 15% off, and 95% had the right sign. So rev-vdW-DF2 missed our pass mark (0.5 eV and 15%). For 3 that burn two precursors' ligands, the mean absolute error was 5.53 eV (8.9% of the mean size) in rev-vdW-DF2, 4.46 (7.1%) in r²SCAN+rVV10, 5.67 (9.1%) in optB88-vdW and 4.88 (7.8%) in RPBE. So rev-vdW-DF2 missed our pass mark (the same).", "Against 15 barriers of small molecules on Ru, Rh, Ir and NiAl, derived from measurements (three are those of functionals that match molecular beams, one of them RPBE), the mean absolute error was 0.41 eV (46% of the mean size) in rev-vdW-DF2, 0.50 (55%) in r²SCAN+rVV10, 0.35 (39%) in optB88-vdW and 0.16 (18%) in RPBE. On average rev-vdW-DF2 put the 7 from the gas 0.56 eV (77%) too low, the 5 splittings on the surface 0.29 eV (31%) too low and the 3 recombinations 0.28 eV (22%) too high. In rev-vdW-DF2, 29 differences between them of over 0.2 eV (0.87 on average) were 58% off, and 86% had the right sign. So rev-vdW-DF2 missed our pass mark (0.2 eV and 25%, with differences under 50% off and 85% right in sign). RPBE met it. Trends between faces are barely tested. No measured case had a halogen, a precursor or a large ligand, or was on Mo or a silicide.", "Against 9 binding energies of H, O and small molecules on Ru, Rh and Ir, derived from measurements, the mean absolute error was 0.33 eV (29% of the mean size) in rev-vdW-DF2, 0.49 (43%) in r²SCAN+rVV10, 0.33 (29%) in optB88-vdW and 0.29 (25%) in RPBE. In rev-vdW-DF2, all of them were too strong. RPBE's error is mostly that of NH₃ and two alkanes, which it binds too weakly or not at all. In rev-vdW-DF2, 7 differences between them of over 0.2 eV (0.61 on average) were 25% off, and 100% had the right sign. So rev-vdW-DF2 missed our pass mark (0.2 eV and 25%, with differences under 50% off and 85% right in sign). Trends between faces are barely tested. No measured case had a halogen, a precursor or a large ligand, or was on Mo or a compound."], "this_network": {"fragments": 112, "steps": {"with a saddle": 203, "left out for want of a value": 1}, "layers": 17, "left_out": ["Ni(iPr-dad)2* + O* → Ni(iPr-dad)* + CH3CH(CH3)NCH(O)CHNCH(CH3)CH3*"]}, "how_steps_are_given": "Each functional's list is the reaction energy and the barrier (electronic, in eV), and log10 of the rate constant per second at 200, 300 and 400 °C. All are for the bare face, and count from reactants that lie apart, so crowding changes them. A rate is the constant times each reactant's coverage, and a landing's is for one site at its dose's pressure. The bonds and the prefactor are rev-vdW-DF2's, and the prefactor goes with the electronic barrier at 300 °C. The lists of fastest steps rank only scissions, chosen transfers and desorption, and not additions or most other reverse steps, which may be faster.", "cycle": {"simulation": "rev-vdW-DF2's at 325 °C", "outcome": "self-limited growth", "its last cycle's balance for each Ni atom, to two figures, without traces but with side reactions, which an endless supply of gas can make huge": "Ni(iPr-dad)2(g) + 16 O2(g) → Ni(s) + 0.26 CH3CN(g) + 11 CO2(g) + 3.4 HCN(g) + 2.5 H2(g) + 0.57 CH4(g) + 0.3 NH3(g) + 9.8 H2O(g)", "route": "One closed route along that cycle's net flows, for one unit of Ni. Others run beside it, so its net reaction needn't be the balance. On balance this route takes up no H2.", "net": {"reaction": "Ni(iPr-dad)2(g) + 19 O2(g) → Ni(s) + 12 CO2(g) + 4 HCN(g) + 14 H2O(g)", "electronic energy, and free energy at 200, 300 and 400 °C with each gas at 1 bar, in eV": {"rev-vdW-DF2": [-71.27, -78.54, -80.03, -81.53], "r²SCAN+rVV10": [-70.04, -77.31, -78.8, -80.29], "optB88-vdW": [-71.19, -78.46, -79.95, -81.44], "RPBE": [-72.18, -79.45, -80.94, -82.44]}, "agreement": "The functionals agree on the sign at 300 °C, where they differ by up to 2.14 eV, or 3% of its mean size.", "by_other_methods": {"about": "Enthalpy at 298 K, partly from measurement. The gases and the solid's free atoms are in each method, in Gaussians, with rev-vdW-DF2's vibrations. The atoms condense by their elements' measured enthalpies of sublimation (CRC Handbook, 2000), and a compound forms from its elements in rev-vdW-DF2. It has no spin–orbit coupling, whose lowering of a heavy atom would put deposition further downhill. No rate or simulation uses it. Against the tabulated enthalpies of 12 reductions of gaseous halides and oxides by H₂, the mean absolute error was 0.46 eV (20% of the mean size) in ωB97M-V, 0.55 (23%) in ωB97M(2) and 0.35 (15%) in CCSD(T). So ωB97M-V missed our pass mark (0.5 eV and 15%). On the 26 reactions by which the slabs' methods were checked, the mean absolute error was 0.72 eV (21% of the mean size) in ωB97M-V, 0.85 (25%) in ωB97M(2) and 0.32 (9.4%) in CCSD(T). On the 3 that burn ligands, the mean absolute error was 1.68 eV (2.7% of the mean size) in ωB97M-V, 1.68 (2.7%) in ωB97M(2) and 0.32 (2.1%) in CCSD(T) (on the 1 that gave a value). No scored case had Rh or Ir. The double hybrid ωB97M(2) can break down on Ni and Co complexes: it gives 4.0 eV for Ni(CO)4 → Ni + 4 CO, over twice CCSD(T)'s 1.9. No scored case had Co.", "enthalpy_at_25_°C_eV": {"ωB97M-V": -76.63, "ωB97M(2)": -76.72}}}, "doses": [{"dose": "Ni(iPr-dad)2", "sum": "Ni(iPr-dad)2(g) → Ni(s) + 2 CCHNCC* + 2 HCN(g) + 2 CHCC* + 13 H2(g)", "steps": [{"step": "Ni(iPr-dad)2(g) → Ni(iPr-dad)2*", "rev-vdW-DF2": [-2.99, 0.0, 3.6, 3.6, 3.6], "r²SCAN+rVV10": [-3.67, 0.0, 3.6, 3.6, 3.6], "optB88-vdW": [-3.04, 0.0, 3.6, 3.6, 3.6], "RPBE": [1.14, 1.14, -17.4, -15.3, -13.7]}, {"step": "Ni(iPr-dad)2* → Ni(CH3CH(CH3)NCHCHNC(CH3)CH3)(iPr-dad)* + H*", "rev-vdW-DF2": [-0.85, 0.75, 7.4, 8.5, 9.3], "r²SCAN+rVV10": [-0.99, 0.53, 9.7, 10.5, 11.0], "optB88-vdW": [-0.72, 0.81, 6.8, 8.0, 8.9], "RPBE": [-0.58, 0.92, 5.6, 7.1, 8.1], "bonds_at_the_saddle": "C–H 1.44 Å", "log10_prefactor": 15.1}, {"step": "Ni(CH3CH(CH3)NCHCHNC(CH3)CH3)(iPr-dad)* → Ni(iPr-dad)* + CH3CH(CH3)NCHCHNC(CH3)CH3*", "rev-vdW-DF2": [-0.05, 1.17, 0.6, 2.8, 4.3], "r²SCAN+rVV10": [0.11, 1.28, -0.6, 1.8, 3.5], "optB88-vdW": [-0.07, 1.09, 1.4, 3.4, 4.9], "RPBE": [-0.7, 1.0, 2.4, 4.3, 5.6], "bonds_at_the_saddle": "Ni–N 2.72 Å", "log10_prefactor": 13.0}, {"step": "Ni(iPr-dad)* → Ni(CH3CH(CH3)NCHCHNC(CH3)CH3)* + H*", "rev-vdW-DF2": [-0.03, 0.56, 8.7, 9.5, 10.0], "r²SCAN+rVV10": [-0.18, 0.53, 9.0, 9.7, 10.3], "optB88-vdW": [0.06, 0.64, 7.8, 8.8, 9.4], "RPBE": [0.08, 0.83, 5.9, 7.1, 8.0], "bonds_at_the_saddle": "C–H 1.60 Å", "log10_prefactor": 14.4}, {"step": "Ni(CH3CH(CH3)NCHCHNC(CH3)CH3)* → Ni* + CH3CH(CH3)NCHCHNC(CH3)CH3*", "note": "Its top is the highest of several saddles.", "rev-vdW-DF2": [0.25, 0.75, 3.7, 5.1, 6.0], "r²SCAN+rVV10": [0.34, 0.92, 1.9, 3.6, 4.7], "optB88-vdW": [0.26, 0.77, 3.5, 4.9, 5.8], "RPBE": [0.25, 1.11, -0.1, 1.9, 3.3], "bonds_at_the_saddle": "Ni–N 2.78 Å", "log10_prefactor": 11.6}, {"step": "CH3CH(CH3)NCHCHNC(CH3)CH3* → CH3CH(CH3)NCHCNC(CH3)CH3* + H*", "times": "2", "rev-vdW-DF2": [-0.22, 0.41, 10.3, 10.8, 11.2], "r²SCAN+rVV10": [-0.22, 0.44, 9.9, 10.6, 11.0], "optB88-vdW": [-0.17, 0.49, 9.4, 10.1, 10.6], "RPBE": [-0.21, 0.43, 10.0, 10.6, 11.0], "bonds_at_the_saddle": "C–H 1.64 Å", "log10_prefactor": 14.4}, {"step": "CH3CH(CH3)NCHCNC(CH3)CH3* → CH3CH(CH3)NCHCNC(CH2)CH3* + H*", "times": "2", "rev-vdW-DF2": [0.05, 0.81, 5.0, 6.2, 7.1], "r²SCAN+rVV10": [0.0, 0.81, 5.0, 6.2, 7.0], "optB88-vdW": [0.2, 0.92, 3.8, 5.2, 6.2], "RPBE": [0.59, 1.24, 0.4, 2.4, 3.9], "bonds_at_the_saddle": "C–H 1.42 Å", "log10_prefactor": 13.3}, {"step": "CH3CH(CH3)NCHCNC(CH2)CH3* → CH3CH(CH3)NCHCNC(CH2)CH2* + H*", "times": "2", "rev-vdW-DF2": [-0.13, 0.54, 8.2, 9.0, 9.5], "r²SCAN+rVV10": [-0.1, 0.6, 7.6, 8.5, 9.1], "optB88-vdW": [-0.12, 0.58, 7.8, 8.6, 9.3], "RPBE": [0.02, 0.66, 6.9, 7.9, 8.7], "bonds_at_the_saddle": "C–H 1.44 Å", "log10_prefactor": 13.7}, {"step": "CH3CH(CH3)NCHCNC(CH2)CH2* → CH3CH(CH2)NCHCNC(CH2)CH2* + H*", "times": "2", "rev-vdW-DF2": [0.15, 0.79, 5.8, 6.9, 7.8], "r²SCAN+rVV10": [0.02, 0.78, 5.9, 7.1, 7.9], "optB88-vdW": [0.26, 0.89, 4.7, 6.1, 7.1], "RPBE": [0.53, 1.08, 2.7, 4.4, 5.6], "bonds_at_the_saddle": "C–H 1.59 Å", "log10_prefactor": 13.9}, {"step": "CH3CH(CH2)NCHCNC(CH2)CH2* → CH3CH(CH)NCHCNC(CH2)CH2* + H*", "times": "2", "rev-vdW-DF2": [-0.18, 0.42, 9.9, 10.5, 11.0], "r²SCAN+rVV10": [-0.12, 0.44, 9.8, 10.4, 10.9], "optB88-vdW": [-0.11, 0.5, 9.1, 9.8, 10.4], "RPBE": [-0.08, 0.5, 9.1, 9.8, 10.4], "bonds_at_the_saddle": "C–H 1.68 Å", "log10_prefactor": 14.3}, {"step": "CH3CH(CH)NCHCNC(CH2)CH2* → CH3CH(C)NCHCNC(CH2)CH2* + H*", "times": "2", "rev-vdW-DF2": [-0.14, 0.58, 8.1, 9.0, 9.6], "r²SCAN+rVV10": [0.04, 0.78, 6.0, 7.2, 8.1], "optB88-vdW": [-0.13, 0.63, 7.6, 8.6, 9.2], "RPBE": [-0.16, 0.59, 8.1, 9.0, 9.6], "bonds_at_the_saddle": "C–H 1.49 Å", "log10_prefactor": 14.1}, {"step": "CH3CH(C)NCHCNC(CH2)CH2* → CH3CH(C)NCHCNC(CH)CH2* + H*", "times": "2", "rev-vdW-DF2": [0.43, 1.08, 3.6, 5.4, 6.6], "r²SCAN+rVV10": [0.51, 1.2, 2.4, 4.3, 5.7], "optB88-vdW": [0.57, 1.23, 2.0, 4.0, 5.5], "RPBE": [0.61, 1.3, 1.3, 3.5, 5.0], "bonds_at_the_saddle": "C–H 1.83 Å", "log10_prefactor": 14.9}, {"step": "CH3CH(C)NCHCNC(CH)CH2* → CH3CH(C)NCHCNCCH2* + CH*", "times": "2", "rev-vdW-DF2": [0.21, 0.43, 8.5, 9.3, 9.8], "r²SCAN+rVV10": [0.34, 0.48, 8.0, 8.9, 9.5], "optB88-vdW": [0.14, 0.44, 8.4, 9.2, 9.8], "RPBE": [0.12, 0.43, 8.5, 9.3, 9.8], "bonds_at_the_saddle": "C–C 1.93 Å", "log10_prefactor": 13.1}, {"step": "CH3CH(C)NCHCNCCH2* → CH3CH(C)NCHCNCCH* + H*", "times": "2", "rev-vdW-DF2": [-0.12, 0.64, 7.6, 8.6, 9.3], "r²SCAN+rVV10": [-0.1, 0.65, 7.5, 8.6, 9.3], "optB88-vdW": [-0.12, 0.66, 7.3, 8.4, 9.2], "RPBE": [-0.18, 0.57, 8.3, 9.2, 9.9], "bonds_at_the_saddle": "C–H 1.65 Å", "log10_prefactor": 14.3}, {"step": "CH3CH(C)NCHCNCCH* → CH3CH(C)NCHCNC* + CH*", "times": "2", "rev-vdW-DF2": [-0.23, 0.86, 3.8, 5.3, 6.4], "r²SCAN+rVV10": [-0.18, 0.9, 3.4, 5.0, 6.1], "optB88-vdW": [-0.17, 0.87, 3.7, 5.2, 6.3], "RPBE": [-0.11, 0.86, 3.8, 5.3, 6.4], "bonds_at_the_saddle": "C–C 2.08 Å", "log10_prefactor": 12.9}, {"step": "CH3CH(C)NCHCNC* → CH3CH(C)NCHC* + CN*", "times": "2", "rev-vdW-DF2": [-0.28, 0.64, 6.8, 8.0, 8.8], "r²SCAN+rVV10": [-0.4, 0.6, 7.3, 8.4, 9.1], "optB88-vdW": [-0.3, 0.61, 7.1, 8.2, 9.0], "RPBE": [-0.54, 0.57, 7.6, 8.6, 9.3], "bonds_at_the_saddle": "N–C 1.89 Å", "log10_prefactor": 13.6}, {"step": "CH3CH(C)NCHC* → CH3C(C)NCHC* + H*", "times": "2", "rev-vdW-DF2": [-0.48, 0.55, 8.9, 9.7, 10.3], "r²SCAN+rVV10": [-0.54, 0.48, 9.6, 10.2, 10.7], "optB88-vdW": [-0.44, 0.62, 8.2, 9.1, 9.7], "RPBE": [-0.44, 0.72, 7.1, 8.2, 8.9], "bonds_at_the_saddle": "C–H 1.52 Å", "log10_prefactor": 14.5}, {"step": "CH3C(C)NCHC* → CH2C(C)NCHC* + H*", "times": "2", "rev-vdW-DF2": [0.56, 1.25, 0.3, 2.3, 3.8], "r²SCAN+rVV10": [0.56, 1.39, -1.2, 1.1, 2.7], "optB88-vdW": [0.71, 1.37, -1.0, 1.3, 2.9], "RPBE": [1.1, 1.68, -4.4, -1.5, 0.5], "bonds_at_the_saddle": "C–H 1.56 Å", "log10_prefactor": 13.3}, {"step": "CH2C(C)NCHC* → CHC(C)NCHC* + H*", "times": "2", "rev-vdW-DF2": [0.08, 0.65, 7.5, 8.5, 9.3], "r²SCAN+rVV10": [0.18, 0.73, 6.7, 7.9, 8.7], "optB88-vdW": [0.12, 0.7, 7.0, 8.1, 8.9], "RPBE": [0.17, 0.75, 6.5, 7.7, 8.6], "bonds_at_the_saddle": "C–H 1.78 Å", "log10_prefactor": 14.3}, {"step": "CHC(C)NCHC* → CCHNCC* + CH*", "times": "2", "rev-vdW-DF2": [-0.17, 0.68, 6.4, 7.6, 8.5], "r²SCAN+rVV10": [-0.18, 0.71, 6.0, 7.3, 8.2], "optB88-vdW": [-0.21, 0.69, 6.3, 7.5, 8.4], "RPBE": [-0.27, 0.69, 6.3, 7.5, 8.4], "bonds_at_the_saddle": "C–C 1.94 Å", "log10_prefactor": 13.6}, {"step": "2 CH* → C2H2*", "times": "2", "rev-vdW-DF2": [-0.32, 0.75, 5.0, 6.5, 7.4], "r²SCAN+rVV10": [-0.52, 0.66, 6.0, 7.3, 8.1], "optB88-vdW": [-0.28, 0.78, 4.6, 6.1, 7.2], "RPBE": [-0.31, 0.78, 4.7, 6.2, 7.2], "bonds_at_the_saddle": "C–C 1.90 Å", "log10_prefactor": 13.0}, {"step": "C2H2* → CHC* + H*", "times": "2", "rev-vdW-DF2": [0.31, 1.13, 2.9, 4.8, 6.1], "r²SCAN+rVV10": [0.29, 1.13, 2.9, 4.8, 6.2], "optB88-vdW": [0.34, 1.17, 2.4, 4.4, 5.8], "RPBE": [0.39, 1.24, 1.7, 3.9, 5.3], "bonds_at_the_saddle": "C–H 1.77 Å", "log10_prefactor": 14.7}, {"step": "CHC* → C2* + H*", "times": "2", "rev-vdW-DF2": [0.51, 1.3, 1.0, 3.1, 4.7], "r²SCAN+rVV10": [0.42, 1.28, 1.2, 3.3, 4.8], "optB88-vdW": [0.53, 1.35, 0.4, 2.6, 4.2], "RPBE": [0.57, 1.35, 0.4, 2.7, 4.3], "bonds_at_the_saddle": "C–H 1.46 Å", "log10_prefactor": 14.5}, {"step": "CN* + H* → HCN*", "times": "2", "rev-vdW-DF2": [-0.07, 1.0, 3.3, 5.2, 6.5], "r²SCAN+rVV10": [0.06, 1.1, 2.3, 4.3, 5.7], "optB88-vdW": [-0.07, 1.02, 3.1, 5.0, 6.3], "RPBE": [-0.09, 1.0, 3.3, 5.2, 6.5], "bonds_at_the_saddle": "C–H 1.66 Å", "log10_prefactor": 13.9}, {"step": "HCN* → HCN(g)", "times": "2", "rev-vdW-DF2": [1.7, 1.7, -0.9, 2.2, 4.3], "r²SCAN+rVV10": [1.92, 1.92, -3.2, 0.3, 2.7], "optB88-vdW": [1.55, 1.55, 0.7, 3.5, 5.4], "RPBE": [0.83, 0.83, 8.3, 9.8, 10.8], "log10_prefactor": 17.1}, {"step": "C2* + CH* → CHCC*", "times": "2", "rev-vdW-DF2": [-0.22, 0.92, 3.3, 5.0, 6.2], "r²SCAN+rVV10": [-0.19, 1.01, 2.4, 4.3, 5.6], "optB88-vdW": [-0.23, 0.95, 3.0, 4.8, 6.0], "RPBE": [-0.25, 0.96, 2.9, 4.7, 5.9], "bonds_at_the_saddle": "C–C 1.94 Å", "log10_prefactor": 13.1}, {"step": "2 H* → H2*, with no saddle by assumption", "times": "13", "note": "Many starts of H2* fell apart as they relaxed on the learned potential PET-MAD, so the simulation lets it split and rejoin with no saddle, beside any path that has one. DFT didn't test that.", "reaction_energy_eV": {"rev-vdW-DF2": 0.82, "r²SCAN+rVV10": 0.85, "optB88-vdW": 0.79, "RPBE": 0.76}}, {"step": "H2* → H2(g)", "times": "13", "rev-vdW-DF2": [0.26, 0.26, 11.8, 12.2, 12.4], "r²SCAN+rVV10": [0.35, 0.35, 10.9, 11.4, 11.7], "optB88-vdW": [0.2, 0.2, 12.5, 12.7, 12.9], "RPBE": [0.0, 0.0, 13.0, 13.1, 13.1], "log10_prefactor": 14.4}, {"step": "Ni* → Ni(s)", "reaction_energy_eV": {"rev-vdW-DF2": -1.17, "r²SCAN+rVV10": -1.26, "optB88-vdW": -1.11, "RPBE": -1.05}}]}, {"dose": "O2", "sum": "2 CCHNCC* + 2 CHCC* + 19 O2(g) → 12 CO2(g) + 2 H2O(g) + 2 CN* + 12 O*", "steps": [{"step": "CCHNCC* → CCHNC* + C*", "times": "2", "rev-vdW-DF2": [0.31, 1.31, -0.9, 1.5, 3.2], "r²SCAN+rVV10": [0.44, 1.37, -1.5, 1.0, 2.7], "optB88-vdW": [0.34, 1.37, -1.6, 0.9, 2.7], "RPBE": [0.43, 1.43, -2.2, 0.4, 2.3], "bonds_at_the_saddle": "C–C 1.98 Å", "log10_prefactor": 13.0}, {"step": "CCHNC* → CHC* + CN*", "times": "2", "rev-vdW-DF2": [-0.03, 1.13, 2.2, 4.2, 5.7], "r²SCAN+rVV10": [-0.44, 0.94, 4.2, 5.9, 7.1], "optB88-vdW": [0.02, 1.1, 2.6, 4.5, 5.9], "RPBE": [0.2, 1.25, 0.9, 3.2, 4.8], "bonds_at_the_saddle": "C–N 2.03 Å", "log10_prefactor": 14.2}, {"step": "CHCC* → C2* + CH*", "times": "2", "rev-vdW-DF2": [0.22, 1.14, 1.2, 3.3, 4.7], "r²SCAN+rVV10": [0.19, 1.2, 0.6, 2.8, 4.3], "optB88-vdW": [0.23, 1.19, 0.7, 2.9, 4.4], "RPBE": [0.25, 1.21, 0.4, 2.6, 4.2], "bonds_at_the_saddle": "C–C 1.94 Å", "log10_prefactor": 13.3}, {"step": "O2(g) → O2*", "times": "19", "rev-vdW-DF2": [-1.67, 0.0, 5.2, 5.1, 5.1], "r²SCAN+rVV10": [-1.82, 0.0, 5.2, 5.1, 5.1], "optB88-vdW": [-1.73, 0.0, 5.2, 5.1, 5.1], "RPBE": [-0.91, 0.0, 5.2, 5.1, 5.1]}, {"step": "O2* → 2 O*, with no saddle by assumption", "times": "19", "note": "Many starts of O2* fell apart as they relaxed on the learned potential PET-MAD, so the simulation lets it split and rejoin with no saddle, beside any path that has one. DFT didn't test that.", "reaction_energy_eV": {"rev-vdW-DF2": -3.28, "r²SCAN+rVV10": -3.46, "optB88-vdW": -3.27, "RPBE": -3.09}}, {"step": "CHC* + O* → CHCO*", "times": "2", "rev-vdW-DF2": [0.09, 1.81, -5.9, -2.6, -0.2], "r²SCAN+rVV10": [0.19, 1.97, -7.6, -4.0, -1.4], "optB88-vdW": [0.12, 1.82, -6.0, -2.7, -0.3], "RPBE": [-0.1, 1.78, -5.6, -2.3, 0.0], "bonds_at_the_saddle": "C–O 1.85 Å", "log10_prefactor": 13.3}, {"step": "CHCO* → CO* + CH*", "times": "2", "rev-vdW-DF2": [-0.83, 0.31, 10.2, 10.8, 11.2], "r²SCAN+rVV10": [-0.58, 0.49, 8.3, 9.2, 9.8], "optB88-vdW": [-0.88, 0.3, 10.3, 10.9, 11.2], "RPBE": [-0.91, 0.24, 10.9, 11.4, 11.7], "bonds_at_the_saddle": "C–C 1.80 Å", "log10_prefactor": 13.5}, {"step": "C2* + O* → CCO*", "times": "2", "rev-vdW-DF2": [-0.54, 1.76, -5.3, -2.1, 0.2], "r²SCAN+rVV10": [-0.28, 1.91, -7.0, -3.5, -1.0], "optB88-vdW": [-0.6, 1.76, -5.4, -2.1, 0.2], "RPBE": [-1.0, 1.76, -5.4, -2.1, 0.2], "bonds_at_the_saddle": "C–O 1.77 Å", "log10_prefactor": 13.4}, {"step": "CCO* → CO* + C*", "times": "2", "rev-vdW-DF2": [-0.28, 0.92, 3.3, 4.9, 6.0], "r²SCAN+rVV10": [-0.11, 1.04, 2.0, 3.9, 5.1], "optB88-vdW": [-0.22, 0.98, 2.6, 4.3, 5.5], "RPBE": [0.0, 1.12, 1.1, 3.1, 4.5], "bonds_at_the_saddle": "C–C 1.82 Å", "log10_prefactor": 13.0}, {"step": "CH* + O* → HCO*", "times": "4", "rev-vdW-DF2": [0.52, 1.46, -2.2, 0.5, 2.4], "r²SCAN+rVV10": [0.6, 1.5, -2.7, 0.2, 2.1], "optB88-vdW": [0.49, 1.47, -2.3, 0.4, 2.4], "RPBE": [0.38, 1.47, -2.3, 0.5, 2.4], "bonds_at_the_saddle": "C–O 1.78 Å", "log10_prefactor": 13.4}, {"step": "HCO* → CO* + H*", "times": "4", "rev-vdW-DF2": [-1.26, 0.21, 11.3, 11.7, 11.9], "r²SCAN+rVV10": [-1.22, 0.16, 11.8, 12.1, 12.2], "optB88-vdW": [-1.21, 0.25, 10.9, 11.3, 11.6], "RPBE": [-1.31, 0.22, 11.2, 11.6, 11.8], "bonds_at_the_saddle": "C–H 1.17 Å", "log10_prefactor": 13.5}, {"step": "C* + O* → CO*", "times": "4", "rev-vdW-DF2": [-1.17, 1.65, -4.0, -1.0, 1.2], "r²SCAN+rVV10": [-1.05, 1.74, -5.0, -1.8, 0.5], "optB88-vdW": [-1.19, 1.65, -4.0, -1.0, 1.2], "RPBE": [-1.51, 1.6, -3.4, -0.5, 1.6], "bonds_at_the_saddle": "C–O 1.83 Å", "log10_prefactor": 13.6}, {"step": "CO* + O* → CO2*", "times": "12", "rev-vdW-DF2": [1.13, 1.62, -3.8, -0.8, 1.4], "r²SCAN+rVV10": [1.22, 1.52, -2.7, 0.1, 2.1], "optB88-vdW": [1.07, 1.62, -3.7, -0.7, 1.4], "RPBE": [0.49, 1.59, -3.4, -0.5, 1.6], "bonds_at_the_saddle": "O–C 1.59 Å", "log10_prefactor": 13.5}, {"step": "CO2* → CO2(g)", "times": "12", "rev-vdW-DF2": [0.15, 0.15, 12.5, 12.6, 12.7], "r²SCAN+rVV10": [0.22, 0.22, 11.8, 12.0, 12.2], "optB88-vdW": [0.21, 0.21, 11.9, 12.1, 12.3], "RPBE": [-0.08, 0.0, 13.0, 13.1, 13.1], "log10_prefactor": 14.0}, {"step": "H* + O* → OH*", "times": "4", "rev-vdW-DF2": [0.22, 1.25, 1.0, 3.3, 4.9], "r²SCAN+rVV10": [0.03, 1.3, 0.5, 2.9, 4.5], "optB88-vdW": [0.19, 1.28, 0.8, 3.1, 4.7], "RPBE": [0.18, 1.23, 1.3, 3.5, 5.1], "bonds_at_the_saddle": "O–H 1.32 Å", "log10_prefactor": 14.3}, {"step": "2 OH* → H2O* + O*", "times": "2", "rev-vdW-DF2": [0.25, 0.59, 7.3, 8.3, 9.1], "r²SCAN+rVV10": [0.7, 0.83, 4.8, 6.2, 7.3], "optB88-vdW": [0.26, 0.58, 7.4, 8.4, 9.1], "RPBE": [-0.01, 0.44, 8.9, 9.6, 10.2], "bonds_at_the_saddle": "O–H 1.65 Å, H–O 1.02 Å", "log10_prefactor": 13.5}, {"step": "H2O* → H2O(g)", "times": "2", "rev-vdW-DF2": [0.44, 0.44, 10.6, 11.2, 11.6], "r²SCAN+rVV10": [0.59, 0.59, 9.0, 9.9, 10.5], "optB88-vdW": [0.46, 0.46, 10.4, 11.0, 11.5], "RPBE": [0.05, 0.05, 13.0, 13.1, 13.1], "log10_prefactor": 15.1}]}, {"dose": "H2", "sum": "13 H2(g) + 2 CN* + 12 O* → 2 HCN(g) + 12 H2O(g)", "steps": [{"step": "H2(g) → H2*", "times": "13", "rev-vdW-DF2": [-0.26, 0.0, 5.8, 5.7, 5.7], "r²SCAN+rVV10": [-0.35, 0.0, 5.8, 5.7, 5.7], "optB88-vdW": [-0.2, 0.0, 5.8, 5.7, 5.7], "RPBE": [0.0, 0.0, 4.2, 4.4, 4.5]}, {"step": "H2* → 2 H*, with no saddle by assumption", "times": "13", "note": "Many starts of H2* fell apart as they relaxed on the learned potential PET-MAD, so the simulation lets it split and rejoin with no saddle, beside any path that has one. DFT didn't test that.", "reaction_energy_eV": {"rev-vdW-DF2": -0.82, "r²SCAN+rVV10": -0.85, "optB88-vdW": -0.79, "RPBE": -0.76}}, {"step": "CN* + H* → HCN*", "times": "2", "values": "as above"}, {"step": "HCN* → HCN(g)", "times": "2", "values": "as above"}, {"step": "H* + O* → OH*", "times": "24", "values": "as above"}, {"step": "2 OH* → H2O* + O*", "times": "12", "values": "as above"}, {"step": "H2O* → H2O(g)", "times": "12", "values": "as above"}]}]}, "competing_reactions": {"fastest_steps_of_each_reactant_and_ligand": {"Ni(iPr-dad)2*": [{"step": "Ni(iPr-dad)2* → Ni(CH3CH(CH3)NCHCHNC(CH3)CH3)(iPr-dad)* + H*", "values": "as above"}, {"step": "Ni(iPr-dad)2* + O* → Ni(CH3CH(CH3)NCHCHNC(CH3)CH3)(iPr-dad)* + OH*", "rev-vdW-DF2": [-0.63, 1.01, 3.6, 5.2, 6.3], "r²SCAN+rVV10": [-0.96, 0.95, 4.2, 5.7, 6.7], "optB88-vdW": [-0.54, 1.06, 3.1, 4.8, 5.9], "RPBE": [-0.4, 1.31, 0.4, 2.6, 4.1], "bonds_at_the_saddle": "C–H 1.53 Å, H–O 1.15 Å", "log10_prefactor": 14.0}, {"step": "Ni(iPr-dad)2* → Ni(iPr-dad)* + iPr-dad*", "note": "Its top is the highest of several saddles.", "rev-vdW-DF2": [-0.73, 1.77, -3.8, -0.5, 1.8], "r²SCAN+rVV10": [-0.8, 1.74, -3.4, -0.2, 2.0], "optB88-vdW": [-0.66, 1.66, -2.6, 0.4, 2.6], "RPBE": [-1.09, 1.22, 2.1, 4.3, 5.9], "bonds_at_the_saddle": "Ni–N 2.81 Å", "log10_prefactor": 15.1}, {"step": "Ni(iPr-dad)2* → Ni(iPr-dad)2(g)", "rev-vdW-DF2": [2.99, 2.99, -9.9, -4.3, -0.5], "r²SCAN+rVV10": [3.67, 3.67, -17.2, -10.4, -5.6], "optB88-vdW": [3.04, 3.04, -10.5, -4.8, -0.8], "RPBE": [-1.14, 0.0, 13.0, 13.1, 13.1], "log10_prefactor": 21.9}], "O2*": [{"step": "O2* → 2 O*", "rev-vdW-DF2": [-3.28, 0.04, 12.4, 12.4, 12.5], "r²SCAN+rVV10": [-3.46, 0.01, 12.7, 12.7, 12.7], "optB88-vdW": [-3.27, 0.04, 12.3, 12.4, 12.4], "RPBE": [-3.09, 0.07, 12.0, 12.1, 12.2], "bonds_at_the_saddle": "O–O 1.51 Å", "log10_prefactor": 12.7}, {"step": "O2* → O2(g)", "rev-vdW-DF2": [1.67, 1.67, -0.8, 2.2, 4.2], "r²SCAN+rVV10": [1.82, 1.82, -2.5, 0.8, 3.1], "optB88-vdW": [1.73, 1.73, -1.4, 1.7, 3.8], "RPBE": [0.91, 0.91, 7.3, 8.9, 10.0], "log10_prefactor": 16.9}], "H2*": [{"step": "H2* → 2 H*", "rev-vdW-DF2": [-0.82, 0.07, 13.0, 13.1, 13.1], "r²SCAN+rVV10": [-0.85, 0.07, 13.0, 13.1, 13.1], "optB88-vdW": [-0.79, 0.1, 12.8, 12.9, 12.9], "RPBE": [-0.76, 0.09, 12.9, 13.0, 13.0], "bonds_at_the_saddle": "H–H 1.13 Å", "log10_prefactor": 13.7}, {"step": "H2* → H2(g)", "values": "as above"}], "iPr-dad*": [{"step": "iPr-dad* → 2 CH3CH(CH3)NCH*", "rev-vdW-DF2": [-0.11, 0.45, 8.7, 9.5, 10.1], "r²SCAN+rVV10": [0.08, 0.59, 7.3, 8.3, 9.1], "optB88-vdW": [-0.09, 0.51, 8.2, 9.1, 9.7], "RPBE": [-0.33, 0.44, 8.9, 9.6, 10.2], "bonds_at_the_saddle": "C–C 1.88 Å", "log10_prefactor": 13.5}, {"step": "iPr-dad* → CH3CH(CH3)NCHCHNC(CH3)CH3* + H*", "rev-vdW-DF2": [-0.17, 0.73, 6.7, 7.8, 8.5], "r²SCAN+rVV10": [-0.09, 0.8, 5.9, 7.2, 8.0], "optB88-vdW": [-0.14, 0.82, 5.7, 7.0, 7.8], "RPBE": [-0.19, 0.98, 4.0, 5.6, 6.7], "bonds_at_the_saddle": "C–H 1.54 Å", "log10_prefactor": 14.2}, {"step": "iPr-dad* + O* → CH3CH(CH3)NCHCHNC(CH3)CH3* + OH*", "rev-vdW-DF2": [0.05, 1.03, 3.9, 5.6, 6.8], "r²SCAN+rVV10": [-0.05, 1.01, 4.1, 5.7, 6.9], "optB88-vdW": [0.05, 1.06, 3.6, 5.3, 6.5], "RPBE": [-0.01, 1.06, 3.6, 5.3, 6.5], "bonds_at_the_saddle": "C–H 1.38 Å, H–O 1.22 Å", "log10_prefactor": 14.6}, {"step": "iPr-dad* → iPr-dad(g)", "rev-vdW-DF2": [2.66, 2.66, -8.1, -3.2, 0.2], "r²SCAN+rVV10": [3.2, 3.2, -13.8, -8.0, -3.9], "optB88-vdW": [2.65, 2.65, -7.9, -3.1, 0.3], "RPBE": [0.09, 0.09, 13.0, 13.1, 13.1], "log10_prefactor": 20.2}]}, "the_precursor_alone": {"about": "One dose and purge of the precursor on the clean face at 400 °C, in rev-vdW-DF2's simulation.", "gases_given_off_less_taken_up_per_nm2": {"H2(g)": 15, "HCN(g)": 1.8, "Ni(iPr-dad)2(g)": -1.1}, "left_on_each_nm2": {"CCHNCC*": 2.8, "CHCC*": 1.6, "C2*": 0.31}, "one_of_its_routes": "Ni(iPr-dad)2(g) → Ni(s) + 2 CCHNCC* + 2 HCN(g) + 2 CHCC* + 13 H2(g)", "steps": [{"step": "Ni(iPr-dad)2(g) → Ni(iPr-dad)2*", "values": "as above"}, {"step": "Ni(iPr-dad)2* → Ni(CH3CH(CH3)NCHCHNC(CH3)CH3)(iPr-dad)* + H*", "values": "as above"}, {"step": "Ni(CH3CH(CH3)NCHCHNC(CH3)CH3)(iPr-dad)* → Ni(iPr-dad)* + CH3CH(CH3)NCHCHNC(CH3)CH3*", "values": "as above"}, {"step": "Ni(iPr-dad)* → Ni(CH3CH(CH3)NCHCHNC(CH3)CH3)* + H*", "values": "as above"}, {"step": "Ni(CH3CH(CH3)NCHCHNC(CH3)CH3)* → Ni* + CH3CH(CH3)NCHCHNC(CH3)CH3*", "values": "as above"}, {"step": "CH3CH(CH3)NCHCHNC(CH3)CH3* → CH3CH(CH3)NCHCNC(CH3)CH3* + H*", "times": "2", "values": "as above"}, {"step": "CH3CH(CH3)NCHCNC(CH3)CH3* → CH3CH(CH3)NCHCNC(CH2)CH3* + H*", "times": "2", "values": "as above"}, {"step": "CH3CH(CH3)NCHCNC(CH2)CH3* → CH3CH(CH3)NCHCNC(CH2)CH2* + H*", "times": "2", "values": "as above"}, {"step": "CH3CH(CH3)NCHCNC(CH2)CH2* → CH3CH(CH2)NCHCNC(CH2)CH2* + H*", "times": "2", "values": "as above"}, {"step": "CH3CH(CH2)NCHCNC(CH2)CH2* → CH3CH(CH)NCHCNC(CH2)CH2* + H*", "times": "2", "values": "as above"}, {"step": "CH3CH(CH)NCHCNC(CH2)CH2* → CH3CH(C)NCHCNC(CH2)CH2* + H*", "times": "2", "values": "as above"}, {"step": "CH3CH(C)NCHCNC(CH2)CH2* → CH3CH(C)NCHCNC(CH)CH2* + H*", "times": "2", "values": "as above"}, {"step": "CH3CH(C)NCHCNC(CH)CH2* → CH3CH(C)NCHCNCCH2* + CH*", "times": "2", "values": "as above"}, {"step": "CH3CH(C)NCHCNCCH2* → CH3CH(C)NCHCNCCH* + H*", "times": "2", "values": "as above"}, {"step": "CH3CH(C)NCHCNCCH* → CH3CH(C)NCHCNC* + CH*", "times": "2", "values": "as above"}, {"step": "CH3CH(C)NCHCNC* → CH3CH(C)NCHC* + CN*", "times": "2", "values": "as above"}, {"step": "CH3CH(C)NCHC* → CH3C(C)NCHC* + H*", "times": "2", "values": "as above"}, {"step": "CH3C(C)NCHC* → CH2C(C)NCHC* + H*", "times": "2", "values": "as above"}, {"step": "CH2C(C)NCHC* → CHC(C)NCHC* + H*", "times": "2", "values": "as above"}, {"step": "CHC(C)NCHC* → CCHNCC* + CH*", "times": "2", "values": "as above"}, {"step": "2 CH* → C2H2*", "times": "2", "values": "as above"}, {"step": "C2H2* → CHC* + H*", "times": "2", "values": "as above"}, {"step": "CHC* → C2* + H*", "times": "2", "values": "as above"}, {"step": "CN* + H* → HCN*", "times": "2", "values": "as above"}, {"step": "HCN* → HCN(g)", "times": "2", "values": "as above"}, {"step": "C2* + CH* → CHCC*", "times": "2", "values": "as above"}, {"step": "2 H* → H2*, with no saddle by assumption", "times": "13", "values": "as above"}, {"step": "H2* → H2(g)", "times": "13", "values": "as above"}, {"step": "Ni* → Ni(s)", "values": "as above"}]}, "by_thermodynamics": {"about": "Each reactant's most favourable overall reaction by itself or with the film, whatever its rate, among the calculated solids and this network's gases, by rev-vdW-DF2's free energy at 300 °C.", "Ni(iPr-dad)2": {"reaction": "Ni(iPr-dad)2(g) → Ni(s) + 8 C(s) + 2 N2(g) + 8 CH4(g)", "electronic energy, and free energy at 200, 300 and 400 °C with each gas at 1 bar, in eV": {"rev-vdW-DF2": [-4.5, -11.27, -12.51, -13.73], "r²SCAN+rVV10": [-4.63, -11.39, -12.64, -13.86], "optB88-vdW": [-4.61, -11.37, -12.62, -13.84], "RPBE": [-6.03, -12.8, -14.04, -15.27]}, "agreement": "The functionals agree on the sign at 300 °C, where they differ by up to 1.53 eV, or 12% of its mean size."}, "O2": {"reaction": "2 Ni(s) + O2(g) → 2 NiO(s)", "electronic energy, and free energy at 200, 300 and 400 °C with each gas at 1 bar, in eV": {"rev-vdW-DF2": [-2.99, -2.14, -1.96, -1.79], "r²SCAN+rVV10": [-5.02, -4.16, -3.99, -3.82], "optB88-vdW": [-3.4, -2.54, -2.37, -2.2], "RPBE": [-2.08, -1.22, -1.05, -0.88]}, "agreement": "The functionals agree on the sign at 300 °C, where they differ by up to 2.94 eV, or 126% of its mean size."}, "H2": "none"}, "decomposition_in_the_gas": {"method": "Single points in Gaussian bases in our DFT code, on PBE0-D3(BJ) structures, for the single steps that a search with the learned potential OrbMol-v2 found likeliest. Saddles have transition-state theory's rates, and bonds that break without one a ceiling, from rejoining at every collision. The rates are for 10 Pa of the vapour in 100 Pa of N2, and are forward ones alone, so less is lost where the products rejoin. Surfaces, chains and routes of several steps aren't counted, and can be far faster. Against 5 measured rates of silanes' and aluminium alkyls' eliminations at high pressure, the rates were off by a mean factor of 18.1 in ωB97M-V, 19.8 in PBE0-D3(BJ) and 86.0 in r²SCAN-D4. As free-energy barriers, in ωB97M-V, 8 differences between them of over 0.2 eV (0.68 on average) were 29% off, and 100% had the right sign. So ωB97M-V missed our pass mark (tenfold, with differences under 50% off and 85% right in sign). No transition metal's rate was checked, nor the slowing at low pressure. These rates aren't in the simulation.", "Ni(iPr-dad)2": {"fastest_at_400_°C": "Ni(iPr-dad)2 → Ni(iPr-dad) + iPr-dad", "doubts": ["Some of these results are doubtful; see the notes after them."], "log10 of a ceiling on the calculated channels' forward rate per second at 200, 300 and 400 °C": {"ωB97M-V": [-4.8, -0.2, 3.0], "PBE0-D3(BJ)": [-4.6, -0.4, 2.6], "r²SCAN-D4": [-3.1, 0.8, 3.5], "ωB97M(2)": [-3.0, 1.3, 4.3]}, "notes_on_the_results": {"doubts": ["The fastest channel, Ni(iPr-dad)2 → Ni(iPr-dad) + iPr-dad, needs a change of spin, so its real rate may be lower by many powers of ten."]}}, "O2": {"fastest_at_400_°C": "O2 → 2 O", "log10 of a ceiling on the calculated channels' forward rate per second at 200, 300 and 400 °C": {"ωB97M-V": [-48.3, -38.7, -32.0], "PBE0-D3(BJ)": [-49.1, -39.4, -32.5], "r²SCAN-D4": [-51.4, -41.2, -34.1], "ωB97M(2)": [-47.9, -38.4, -31.7], "CCSD(T)": [-45.8, -36.6, -30.2]}}, "H2": {"fastest_at_400_°C": "H2 → 2 H", "log10 of a ceiling on the calculated channels' forward rate per second at 200, 300 and 400 °C": {"ωB97M-V": [-39.8, -31.6, -25.8], "PBE0-D3(BJ)": [-38.0, -30.1, -24.5], "r²SCAN-D4": [-39.4, -31.3, -25.6], "ωB97M(2)": [-39.8, -31.6, -25.8], "CCSD(T)": [-40.2, -31.9, -26.1]}}}}, "simulated_growth": {"about": "Simulated every 25 °C. Growth is the metal's atoms a nm² in the last cycle, and counts from 0.15. It's unlimited, as in chemical vapour deposition, if it's over 30 or if a dose of the precursor by itself still deposits over a quarter as much after 200 to 1,900 s of it, on the shared steps, which lack any traps or routes that this cycle's add. That deposit may then still be changing, by tenfold or more. What one reactant deposits otherwise is named at about that share, and etching is a net loss of the metal. Such rates assume an endless supply of gas. Self-limited growth needn't be saturated, since the cycle may clear the residues that stop a reactant by itself. A window is where growth is self-limited, the metal's share of the deposit is within 9 at.% of the film's, the precursor doesn't go on depositing with its residues, and no foreign solid is named. One is named only if it's favoured at the end of every dose (in unlimited growth, of the precursor's), among the elements and the incomplete set of compounds, nearly all binary, that were calculated. The face also has to hold over one atom a nm² of each of its foreign elements, even if only in whole ligands, so a solid may be favoured within a window too. Of several, the one that gains most for each of its atoms is named, though another may be more stable. All four functionals put every checked deposition from a halide, a carbonyl or RuO4 too far uphill, by about half of its enthalpy's mean size, so a lack of growth, or etching, may be false even where they agree.", "doubt": "With no Hubbard U, rev-vdW-DF2 forms NiO from its elements with a static energy of -1.50 eV, 40% less in size than r²SCAN+rVV10's -2.51, so it may miss an oxide. The precursor's carbon has no sink in the model's main runs, so any that stays shuts the face, and limits the growth by assumption. A lack of deposition by the precursor alone, or a window's upper end, is therefore no sign that it's stable. In the other limit, if its carbon can also become graphite with no barrier, which may be too easy, the precursor alone first goes on depositing at 200 °C in rev-vdW-DF2. Only bare C atoms and chains become graphite, so any other fragments can jam the face, and delay that by over 100 K. NiO leaves as fast as its vapour pressure in the model allows at 550 to 650 °C in RPBE. That rate is an upper bound, and the pressure can be several powers of ten off, so any etching, onset or end of growth there is unsure.", "rev-vdW-DF2": {"outcomes": {"50 to 175 °C": "no growth of Ni, with solid C favoured", "200 °C": "self-limited growth, with solid C favoured", "225 to 650 °C": "self-limited growth"}, "°C": [100, 150, 200, 250, 300, 350, 400], "Ni in a cycle": [0, 0.013, 0.31, 0.99, 1.2, 1.2, 1.1], "Ni from the precursor alone, with no sink for its carbon": [0.0089, 0, 0, 0, 0, 0, 0], "Ni from the precursor alone, if its residues can form solids, and its carbon graphite, with no barrier": [0.0089, 0, 0.21, 1.9, 13, 130, 950], "C left in broken ligands by its first dose": [8.4, 13, 18, 17, 17, 17, 16], "at_175_°C_where_the_cycles_give_no_growth": {"left_on_each_nm2": {"CCHNCC*": 2.6, "NO*": 1.1, "N*": 0.57, "CH3C(C)NCHC*": 0.3}, "most_limiting_step": "CCHNCC* → CCHNC* + C*, in the dose and purge of H2. Its barrier on the bare face is 1.31 eV. Made ten times faster both ways, it raises the growth a few cycles later from 0.093 to 0.22, the most of 63 tried that pile up no residue. Over the last 20 of 200 more cycles the mean growth is 0.22 with that haste, and 0.093 without."}}, "r²SCAN+rVV10": {"outcomes": {"50 to 75 °C": "no growth of Ni, with solid NiO favoured", "100 to 150 °C": "no growth of Ni, with solid C favoured", "175 to 200 °C": "self-limited growth, with solid C favoured", "225 to 650 °C": "self-limited growth"}, "°C": [100, 150, 200, 250, 300, 350, 400], "Ni in a cycle": [0, 0.049, 0.55, 1.3, 1.3, 1.3, 1.2], "Ni from the precursor alone, with no sink for its carbon": [0, 0.013, 0, 0, 0, 0, 0], "Ni from the precursor alone, if its residues can form solids, and its carbon graphite, with no barrier": [0, 0.02, 0.08, 1.8, 4.5, 33, 230], "C left in broken ligands by its first dose": [8.3, 8.6, 14, 18, 18, 17, 16], "at_150_°C_where_the_cycles_give_no_growth": {"left_on_each_nm2": {"CCHNCC*": 3.0, "Ni(CH3CH(CH3)NCHCHNC(CH3)CH3)(iPr-dad)*": 0.21, "H*": 0.14, "NH*": 0.097}, "most_limiting_step": "CCHNCC* → CCHNC* + C*, in the dose and purge of H2. Its barrier on the bare face is 1.37 eV. Made ten times faster both ways, it raises the growth a few cycles later from 0.049 to 0.11, the most of 79 tried that pile up no residue. Over the last 20 of 200 more cycles the mean growth is 0.13 with that haste, and 0.049 without."}}, "optB88-vdW": {"outcomes": {"50 to 175 °C": "no growth of Ni, with solid C favoured", "200 to 225 °C": "self-limited growth, with solid C favoured", "250 to 650 °C": "self-limited growth"}, "°C": [100, 150, 200, 250, 300, 350, 400], "Ni in a cycle": [0, 0.0054, 0.34, 1.1, 1.2, 1.2, 1.2], "Ni from the precursor alone, with no sink for its carbon": [0, 0, 0, 0, 0, 0, 0], "Ni from the precursor alone, if its residues can form solids, and its carbon graphite, with no barrier": [0, 0, 0.044, 1.1, 4.4, 41, 320], "C left in broken ligands by its first dose": [9.2, 18, 18, 18, 18, 17, 17], "at_175_°C_where_the_cycles_give_no_growth": {"left_on_each_nm2": {"CCHNCC*": 3.6, "N*": 0.28, "CH3C(C)NCHC*": 0.24, "NO*": 0.16}, "most_limiting_step": "CCHNCC* → CCHNC* + C*, in the dose and purge of H2. Its barrier on the bare face is 1.37 eV. Made ten times faster both ways, it raises the growth a few cycles later from 0.07 to 0.33, the most of 58 tried that pile up no residue. Over the last 20 of 200 more cycles the mean growth is 0.32 with that haste, and 0.07 without."}}, "RPBE": {"outcomes": {"50 to 575 °C": "no growth of Ni", "600 to 650 °C": "etching"}, "°C": [100, 150, 200, 250, 300, 350, 400], "Ni in a cycle": [0, 0, 0, 0, 0, 0, 0], "Ni from the precursor alone, with no sink for its carbon": [0, 0, 0, 0, 0, 0, 0], "Ni from the precursor alone, if its residues can form solids, and its carbon graphite, with no barrier": [0, 0, 0, 0, 0, 0, 0], "C left in broken ligands by its first dose": [0, 0, 0, 0, 0, 0, 0], "at_400_°C_where_the_cycles_give_no_growth": {"left_on_each_nm2": {}}}, "rev-vdW-DF2, if every adsorbate crowds every other": {"50 to 75 °C": "no growth of Ni, with solid NiO favoured", "100 to 200 °C": "no growth of Ni, with solid C favoured", "225 to 250 °C": "self-limited growth, with solid C favoured", "275 to 650 °C": "self-limited growth"}}, "one_simulated_cycle": {"about": "Cycle 4 of rev-vdW-DF2's simulation at 325 °C, on each nm². Only the largest amounts are given.", "doses": [{"dose": "Ni(iPr-dad)2", "gases_given_off_less_taken_up": {"H2(g)": 16, "HCN(g)": 2.0, "Ni(iPr-dad)2(g)": -1.2, "CH3CN(g)": 0.16}, "left_after_its_purge": {"CCHNCC*": 3.2, "CHCC*": 1.2, "C2*": 0.16}}, {"dose": "O2", "gases_given_off_less_taken_up": {"O2(g)": -19, "CO2(g)": 14, "H2O(g)": 2.2, "H2(g)": 0.024, "HCN(g)": 0.0069}, "left_after_its_purge": {"O*": 9.4, "CN*": 3.2}}, {"dose": "H2", "gases_given_off_less_taken_up": {"H2(g)": -13, "H2O(g)": 9.5, "HCN(g)": 2.1, "CH4(g)": 0.67, "NH3(g)": 0.36, "CH3CN(g)": 0.15, "C2H4(g)": 0.035}, "left_after_its_purge": {"N*": 0.6}}]}, "simulated_window_up_to_400_°C": {"rev-vdW-DF2": "225 to 400 °C", "r²SCAN+rVV10": "225 to 400 °C", "optB88-vdW": "250 to 400 °C", "RPBE": "none", "agreement": "The functionals disagree on whether there is one.", "rev-vdW-DF2, if every adsorbate crowds every other": "275 to 400 °C", "rev-vdW-DF2, if the steps whose tops weren't found have no barrier": "225 to 400 °C", "what the precursor's own deposition leaves of each window if its carbon can also become graphite with no barrier": {"rev-vdW-DF2": "none", "r²SCAN+rVV10": "none", "optB88-vdW": "none"}, "caveat": "Within rev-vdW-DF2's window, a long dose of the precursor by itself favours solid C. It might go on decomposing on that solid, which the model can't show, so a real window may end far lower.", "solids_within_a_cycle": "At 325 °C rev-vdW-DF2 favours solid C after Ni(iPr-dad)2, by 0.90 eV an atom; and NiO after O2, by 0.39 eV an atom. The model keeps such atoms on top, for another dose to remove, so a real film may be less pure, or that solid.", "self-limited growth, without the window's other conditions": {"rev-vdW-DF2": "200 to 400 °C", "r²SCAN+rVV10": "175 to 400 °C", "optB88-vdW": "200 to 400 °C", "RPBE": "none"}}}